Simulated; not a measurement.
{"formula": "La6SiSe2S3", "space_group": "C2/m", "property": "orbital make-up of the electronic states", "method": {"name": "r²SCAN+rVV10, with Löwdin's projections of the states", "program": "our DFT code", "known_error": "In our tests on 61 crystals, our DFT code and VASP agreed within 0.05 eV on a centre and 1 point on a share nine times in ten, but another choice of orbitals often changes a share by 10 to 60% of itself, and typically moves a centre by 0.1 eV, or by 0.3 for an early metal's d and 0.7 for a metal's p."}, "notes": ["Our DFT code projects the states on free atoms' orbitals, made orthogonal by Löwdin's method, and our own script averages over energy, so counts and shares are approximate.", "A shell's centre is the mean energy of the middle 80% of its filled states, over all its element's atoms, and its marks are the means around their 10% and 90% points. Its count includes its share of the bonds, so a formally empty shell has one too.", "Energies are from the Fermi level, and states are counted down to −12 eV, or −17 for La 5d, Si 3p, Se 4p and S 3p. A shell may have gaps between its marks, so its centre is a mean and needn't be a level. Weight in a distant band can pull a mark far out, and the centre too.", "Densities of states are of both spins, and are converged to about 5%, except beside narrow peaks and in dips. Those at the Fermi level are averaged over about 0.1 eV, so beside a steep edge they take in its tail.", "The rest of the states lies in shells that aren't named, such as most elements' outer s, or in no orbital, as between the atoms. Most metals' empty p shells aren't projected on, so their neighbours' counts and shares take in part of that weight.", "The d shell of La is wide enough to take in part of the neighbours' states, so its weight in the filled states and at the Fermi level can be too high.", "The f shell of La is empty in the free atom, so its count is mixed in from other states, and its weight in the filled states and at the Fermi level depends much on the projection.", "These states are calculated without spin–orbit coupling, which would split Se 4p."], "values": {"filled_shells": {"La 5d": {"electrons_per_atom": 2.1, "centre_eV": null, "lower_mark_eV": null, "upper_mark_eV": -0.4}, "La 4f": {"electrons_per_atom": 0.2, "centre_eV": -2.35, "lower_mark_eV": -4.7, "upper_mark_eV": -0.2}, "Si 3p": {"electrons_per_atom": 2.9, "centre_eV": -1.47, "lower_mark_eV": -1.9, "upper_mark_eV": -0.9}, "Se 4p": {"electrons_per_atom": 4.5, "centre_eV": -4.24, "lower_mark_eV": -5.2, "upper_mark_eV": -3.7}, "S 3p": {"electrons_per_atom": 4.5, "centre_eV": -4.54, "lower_mark_eV": -5.2, "upper_mark_eV": -3.9}}, "states_at_the_fermi_level_per_eV_per_atom": 0.39, "mean_states_per_eV_per_atom_in_ranges_from_the_fermi_level": {"−1.5 to 0 eV": 0.38, "−0.3 to 0 eV": 0.37, "0 to 0.3 eV": 0.49, "0 to 1.5 eV": 0.91}, "shares_at_the_fermi_level_percent": {"La 5d": 71, "La 4f": 15, "Si 3p": 3, "S 3p": 3, "Se 4p": 2, "the rest": 5}, "states_at_the_fermi_level_per_eV_per_atom_of_its_element": {"La 5d": 0.55, "La 4f": 0.12, "Si 3p": 0.15, "Se 4p": 0.053, "S 3p": 0.043}}, "structure": {"cell": {"a": 18.486, "b": 4.255, "c": 8.48, "beta": 102.97}, "sites": [["La", "4i", 0.1619, 0, 0.5907], ["La", "4i", 0.1652, 0, 0.0738], ["La", "4i", 0.4983, 0, 0.248], ["Si", "2a", 0, 0, 0], ["Se", "4i", 0.3309, 0, 0.6631], ["S", "2c", 0, 0, 0.5], ["S", "4i", 0.3324, 0, 0.1683]], "relaxed_in": "r²SCAN+rVV10", "starting_structure": "a calculated one from the Alexandria database"}, "ground_state": {"method": "r²SCAN+rVV10", "program": "our DFT code", "energy_above_hull_meV_per_atom": 18, "magnetic_order": "none"}, "notes_on_the_results": {"notes": ["Part of La 5d lies far down, among the s bands, which pull its lower mark down to −8.7 eV, and can pull its centre too, which comes out at −3.11 eV, so neither is given as a value.", "Within 1.5 eV of the Fermi level the density of states, per eV and atom and averaged over about 0.1 eV, is highest (2.98) at the upper end of that range. Within 1.5 eV of the Fermi level it is lowest (0.22) at −0.95 eV."]}, "run_times": {"this_property": ["Our DFT code, r²SCAN+rVV10 single point with density of states (12 atoms, 405 k-points, 2,048-point k-mesh for the density of states): 1.7 min on 16 vCPUs (AMD EPYC)."]}}